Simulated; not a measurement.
{"formula": "AgPdMoO5", "space_group": "C2/c", "property": "orbital make-up of the electronic states", "method": {"name": "r²SCAN, with Löwdin's projections of the states", "program": "our DFT code", "known_error": "In our tests on 61 crystals, our DFT code and VASP agreed within 0.05 eV on a centre and 1 point on a share nine times in ten, but another choice of orbitals often changes a share by 10 to 60% of itself, and typically moves a centre by 0.1 eV, or by 0.3 for an early metal's d and 0.7 for a metal's p."}, "notes": ["Our DFT code projects the states on free atoms' orbitals, made orthogonal by Löwdin's method, and our own script averages over energy, so counts and shares are approximate.", "A shell's centre is the mean energy of the middle 80% of its filled states, over all its element's atoms, and its marks are the means around their 10% and 90% points. Its count includes its share of the bonds, so a formally empty shell has one too.", "What a shell has below the lowest energy that is counted, as in the 2s bands of N, O and F, is left out, so its count can be short.", "Energies are from the Fermi level, and states are counted down to −12 eV. A shell may have gaps between its marks, so its centre is a mean and needn't be a level. Weight in a distant band can pull a mark far out, and the centre too.", "Densities of states are of both spins, and are converged to about 5%, except beside narrow peaks and in dips. Those at the Fermi level are averaged over about 0.1 eV, so beside a steep edge they take in its tail.", "The rest of the states lies in shells that aren't named, such as most elements' outer s, or in no orbital, as between the atoms. Most metals' empty p shells aren't projected on, so their neighbours' counts and shares take in part of that weight.", "The remaining notes are on the crystal's structure and ground state.", "Without a U, r²SCAN can turn an insulating oxide or halide with moments into a metal.", "r²SCAN can give a metal moments that are too large, or that the real one lacks, and can choose the wrong order."], "caution": "The crystal's structure or ground state is in some doubt; see the notes after the results.", "structure": {"cell": {"a": 7.011, "b": 11.206, "c": 6.754, "beta": 111.61}, "sites": [["Ag", "4e", 0, 0.2791, 0.25], ["Pd", "4a", 0, 0, 0], ["Mo", "4e", 0, 0.623, 0.25], ["O", "4e", 0, 0.0782, 0.25], ["O", "8f", 0.0929, 0.2835, 0.5966], ["O", "8f", 0.1979, 0.4708, 0.9219]], "relaxed_in": "r²SCAN", "starting_structure": "a calculated one from the Alexandria database"}, "values": {"filled_shells": {"Ag 4d": {"electrons_per_atom": 9.7, "centre_eV": -2.29, "lower_mark_eV": -4.3, "upper_mark_eV": -1.0}, "Pd 4d": {"electrons_per_atom": 8.3, "centre_eV": -2.59, "lower_mark_eV": -6.2, "upper_mark_eV": -0.7}, "Mo 4d": {"electrons_per_atom": 3.5, "centre_eV": -5.21, "lower_mark_eV": -6.4, "upper_mark_eV": -2.6}, "O 2p": {"electrons_per_atom": 4.8, "centre_eV": -3.81, "lower_mark_eV": -6.1, "upper_mark_eV": -1.2}}, "states_at_the_fermi_level_per_eV_per_atom": 0.27, "mean_states_per_eV_per_atom_in_ranges_from_the_fermi_level": {"−1.5 to 0 eV": 0.71, "−0.3 to 0 eV": 0.31, "0 to 0.3 eV": 0.23, "0 to 1.5 eV": 0.083}, "shares_at_the_fermi_level_percent": {"O 2p": 39, "Ag 4d": 28, "Pd 4d": 26, "Mo 4d": 2, "the rest": 6}, "states_at_the_fermi_level_per_eV_per_atom_of_its_element": {"Ag 4d": 0.59, "Pd 4d": 0.55, "Mo 4d": 0.042, "O 2p": 0.16}}, "ground_state": {"method": "r²SCAN", "program": "our DFT code", "energy_above_hull_meV_per_atom": 111, "magnetic_order": "ferromagnetic", "kind_of_order_is_decided_in_this_method": false}, "notes_on_the_results": {"notes": ["Within 1.5 eV of the Fermi level the density of states, per eV and atom and averaged over about 0.1 eV, is highest (1.01) at the lower end of that range. Within 1.5 eV of the Fermi level it is lowest (0.000) at +1.35 eV.", "The remaining notes are on the crystal's structure and ground state.", "The magnetic order is undecided, since the lowest states are too close to rank with confidence."]}, "run_times": {"this_property": ["Our DFT code, r²SCAN single point with density of states (16 atoms, 294 k-points, 1,584-point k-mesh for the density of states, spin-polarised): 2.3 min on 16 vCPUs (AMD EPYC)."]}}